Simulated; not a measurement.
{"formula": "LiGaO2", "space_group": "Pna2_1", "property": "the elastic constants, and the bulk, shear and Young's moduli", "method": {"name": "small strains, starting from the crystal as relaxed in vdW-DF2", "program": "VASP 6.6.1", "run_in": "vdW-DF2", "as_run": ["VASP strained the relaxed crystal, in vdW-DF2."], "in_general": "The cell is strained slightly along each independent direction, its atoms are relaxed, and the elastic constants are read from the stresses, in the ground state's own method and magnetic order. The moduli are Hill's means for a dense polycrystal at 0 K. They say how a perfect crystal gives at first, and nothing of when it yields or breaks. Our DFT code, VASP or ABINIT gives the forces and stresses, and our own scripts fit the constants to them. Outside our DFT code they also relax the atoms, and they correct VASP's stress for its cutoff."}, "notes": ["VASP strained the relaxed crystal, in vdW-DF2."], "structure": {"cell": {"a": 5.522, "b": 6.464, "c": 5.158}, "sites": [["Li", "4a", 0.0823, 0.1248, 0], ["Ga", "4a", 0.0839, 0.6257, -0.0033], ["O", "4a", 0.0719, 0.6154, 0.627], ["O", "4a", 0.0892, 0.1349, 0.6094]], "relaxed_in": "vdW-DF2", "starting_structure": "a measured one from the Crystallography Open Database"}, "values": {"bulk_modulus_in_GPa": 84, "shear_modulus_in_GPa": 48, "Young's_modulus_in_GPa": 121}, "notes_on_the_results": {"notes": ["Elastic constants in GPa (atoms relaxed under strains of about 1%, x along a and y in the plane of a and b): C₁₁ = 163, C₁₂ = 60.4, C₁₃ = 43.3, C₂₂ = 138, C₂₃ = 43.5, C₃₃ = 158, C₄₄ = 47.9, C₅₅ = 40.8, C₆₆ = 50.7.", "A polycrystal, by Hill's mean: bulk modulus 83.6 GPa, shear modulus 48.3 GPa, Young's modulus 121 GPa, Poisson's ratio 0.26."]}, "run_times": {"this_calculation": ["The learned potential PET-OMat, finite-difference Hessian to precondition DFT's relaxation, 7 runs (16 atoms): 10 to 12 s each on 4 vCPUs (AMD EPYC), summing to 77 s.", "VASP, vdW-DF2 relaxation in a fixed cell for the elastic constants, 7 runs (16 atoms, 96 k-points): from 83 s (2 steps) to 2.4 min (3 steps) on 32 vCPUs, summing to 14 min.", "Together these used 7.5 vCPU-hours."]}}